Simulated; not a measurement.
{"formula": "CuBSeS", "space_group": "Cc", "property": "effective masses", "method": {"name": "r²SCAN without spin–orbit coupling or phonons, as the bare bands' conductivity masses, averaged over each edge's carriers at 300 K", "program": "The DFT code and BoltzTraP2 26.3.1", "known_error": "In our tests against HSE06 with spin–orbit coupling, r²SCAN's mean masses were 8% off for the electrons of 12 semiconductors and 13% off for the holes of nine, which were mostly too light."}, "notes": ["A carrier's mass is the harmonic mean over directions.", "The distance to the next band is the least at one k-point, among the states within 0.1 eV of the edge.", "The remaining notes are on the crystal's structure and ground state.", "r²SCAN puts Cu's and Ag's filled d levels too high, so such a compound's gap is typically 0.6 to 1.1 eV too narrow, and can close."], "values": {"electron_mass_mₑ": 0.45, "electron_masses_by_direction_mₑ": {"along b": 0.38, "at 3° from a": 0.38, "at 3° from the normal to the ab plane": 0.73}, "electron_density_of_states_mass_mₑ": 0.46, "effective_density_of_conduction_states_at_300_K_per_cm3": 7.8e+18, "conduction_bottom_at": "Γ", "distance_to_the_next_conduction_band_eV": 1.11, "hole_mass_mₑ": 0.49, "hole_masses_by_direction_mₑ": {"at 6° from the normal to the bc plane": 0.23, "along b": 0.83, "at 6° from c": 2.0}, "hole_density_of_states_mass_mₑ": 0.66, "effective_density_of_valence_states_at_300_K_per_cm3": 1.3e+19, "valence_top_at": "Γ", "distance_to_the_next_valence_band_eV": 0.31}, "structure": {"cell": {"a": 7.272, "b": 7.271, "c": 5.847, "beta": 127.09}, "sites": [["Cu", "4a", 0, 0.1372, 0], ["B", "4a", 0.0228, 0.385, 0.5012], ["Se", "4a", 0.1649, 0.1478, 0.7501], ["S", "4a", 0.1161, 0.4019, 0.2517]], "relaxed_in": "r²SCAN", "starting_structure": "a calculated one from the Open Quantum Materials Database"}, "ground_state": {"method": "r²SCAN", "program": "dft", "energy_above_hull_meV_per_atom": 35, "magnetic_order": "none"}, "run_times": {"this_property": ["r²SCAN single point with band energies (8 atoms, 75 k-points, bands at 129 k-points): 16 s on 4 vCPUs (AMD EPYC).", "r²SCAN single point with band energies, 4 runs (8 atoms, 75 k-points): from 6 s (bands at 262 k-points) to 9 s (bands at 320 k-points) on 16 vCPUs (AMD EPYC), summing to 29 s.", "BoltzTraP2, band interpolation and Boltzmann transport (8 atoms, 4 bands, 657 irreducible k-points): 11 s on 4 vCPUs (AMD EPYC).", "Together these used 9.5 vCPU-minutes."]}}